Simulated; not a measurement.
{"formula": "Ca4Ag2Ga", "space_group": "R-3m", "property": "Bader charges", "method": {"name": "r²SCAN, with Bader's analysis of the density", "program": "our DFT code", "known_error": "In our tests on over 100 crystals, our DFT code's and VASP's mean charges of an element differed by 0.01 e in the median, and by about 0.3 e at most, in perchlorates, where our DFT code's match a calculation with all the electrons."}, "notes": ["A Bader charge is not an oxidation state: in a salt it's usually smaller, and in an alloy it also counts how the atoms share the space.", "Our own script averages the atoms' charges, and gives any maximum of the density on a bond between two like atoms of a non-metal or metalloid to those atoms.", "Electrons between the atoms, as in an electride, count as an atom's unless the density has a maximum there."], "structure": {"cell": {"a": 5.186, "c": 25.266}, "sites": [["Ca", "6c", 0, 0, 0.1243], ["Ca", "6c", 0, 0, 0.3747], ["Ag", "6c", 0, 0, 0.2517], ["Ga", "3a", 0, 0, 0]], "relaxed_in": "r²SCAN", "starting_structure": "a calculated one from the Alexandria database"}, "values": {"mean_charges_e": {"Ca": 1.29, "Ag": -1.8, "Ga": -1.58}, "mean_basin_volumes_Å3": {"Ca": 17.0, "Ag": 46.4, "Ga": 35.5}}, "ground_state": {"method": "r²SCAN", "program": "our DFT code", "energy_above_hull_meV_per_atom": 55, "magnetic_order": "none"}, "run_times": {"this_property": ["Our DFT code, r²SCAN single point with Bader charges (7 atoms, 500 k-points): 18 s on 4 vCPUs (AMD EPYC)."]}}